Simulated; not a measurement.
{"formula": "YPd6In", "space_group": "P4/mmm", "property": "optical response and colour of a metal", "method": {"name": "r²SCAN", "program": "dft", "known_error": "In our tests on 21 metals, its reflectance near 633 nm missed the measured one by 4 percentage points in the median, but by 19 to 28 in copper, TiN and AuAl₂, and in an earlier test by 38 in VN."}, "notes": ["The spectrum is that of independent particles, without local fields or spin–orbit coupling. The free electrons' damping isn't calculated, but taken as 0.1 eV. The transitions between bands are smeared by 0.1 eV, and their lifetimes, which would smooth peaks and dips, are left out.", "A reflectance is a flat surface's at normal incidence, and the colour is that of its mirror reflection in daylight. They and ε are means over polarisations. The film is free-standing and has that mean ε, and the sunlight is AM1.5G. The sphere is far smaller than the wavelength, and a value for a range is a mean over photon energy. The dip is the lowest clear local minimum from 390 to 750 nm, and its place is only rough.", "The lowest plasmon is taken as the first energy at which ε₁ rises through zero with an ε₂ under 2, or under 5 if that zero is sharp. The strongest peak of energy loss can lie far higher. Over 8 eV ε₁ often grazes zero, so the plasmon can be many eV wide, and another zero could have counted. Its energy hasn't been tested against measurement."], "structure": {"cell": {"a": 4.054, "c": 8.082}, "sites": [["Y", "1a", 0, 0, 0], ["Pd", "1c", 0.5, 0.5, 0], ["Pd", "1d", 0.5, 0.5, 0.5], ["Pd", "4i", 0, 0.5, 0.2576], ["In", "1b", 0, 0, 0.5]], "relaxed_in": "r²SCAN", "starting_structure": "a calculated one from the Alexandria database"}, "values": {"unscreened_plasma_energy_of_free_electrons_eV": 3.9, "least_unscreened_plasma_energy_over_polarisations_eV": 3.7, "polarisation_of_plasmon_and_onset": "none, as they are those of the mean ε", "lowest_plasmon_eV": 9.39, "interband_onset_eV": null, "reflectance_percent": {"450 nm": 57, "550 nm": 58, "633 nm": 54, "650 nm": 53}, "permittivity_at_633_nm": {"ε1": 6.1, "ε2": 25}, "dip_in_reflectance": {"wavelength_nm": 730, "reflectance_percent": 52}, "interband_ε2": {"0.5 eV": 35, "0.75 eV": 38, "1 eV": 27, "1.25 eV": 30, "1.5 eV": 23, "2 eV": 25, "3 eV": 16, "5 eV": 7.0}, "colour_CIELAB": {"L*": 81, "a*": -3, "b*": 0, "C*": 3}, "sunlight_absorbed_by_an_opaque_piece_percent": 43, "daylight_through_a_10_nm_film_percent": 17, "width_of_hyperbolic_range_eV": 0.0, "absorption_of_a_small_sphere_in_water_um2_per_um3": {"400 to 700 nm": 13, "700 to 1350 nm": 5.2}, "mean_interband_ε2_from_800_to_2500_nm": 31}, "ground_state": {"method": "r²SCAN", "program": "dft", "energy_above_hull_meV_per_atom": 14, "magnetic_order": "none"}, "notes_on_the_results": {"notes": ["The free electrons' plasma energy is 3.90 eV (4.0 across c and 3.7 along c). The mean ε₁ first rises through zero at 0.98 eV, but with an ε₂ of 30 that is too damped to count as a plasmon. The lowest zero that is sharp, or has little loss, is the plasmon at 9.39 eV.", "Up to 8 eV, the mean ε₂ of the transitions between bands has local peaks of 42 at 0.6 eV and 26 at 2.2 eV. It is already over 1 at 0.3 eV, the lowest energy that is looked at, so no onset is given. A clear window, in which it stays under 1 just above the plasmon, is looked for only where the plasmon lies under 5 eV.", "The absorption of a small sphere of it in water has no strong, clear peak between 0.5 and 5 eV, but rises to 71 μm² per μm³ by 5 eV. The sphere's plasmon needs ε₁ near −3.5 and a small ε₂.", "From 4.59 eV to 4.88 eV, ε₁ is negative for one polarisation and positive for another, and that is the widest of several such stretches. But to count as hyperbolic it has to be larger in size than ε₂ in both, and no such range is 0.05 eV wide. Within that stretch it comes nearest at 4.76 eV, where ε is −2.5 + 9.1i across c and 0.59 + 7.0i along c."]}, "run_times": {"this_property": ["r²SCAN single point with independent-particle optics (8 atoms, 432 k-points, 142 bands, k·p interpolation between the k-points): 2.3 min on 4 vCPUs (AMD EPYC)."]}}